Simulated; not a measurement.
{"film": "amorphous In–Zn oxide (In:Zn = 1:3)", "defect": "an oxygen vacancy", "method": "Plane-wave PAW DFT in VASP 6.6.1, with the potentials In_d, Ga_d_GW, Zn, O and H, at 450 eV, in a periodic amorphous cell of about 72 metal atoms, made self-consistent at the one k-point (¼, ¼, ¼). Each run begins with a rough one in PBEsol, which in a charged cell gives a BRMIX warning, as it starts from neutral atoms. Every run is a single point at a structure that r²SCAN relaxed in our DFT code, in a cell that a learned potential had quenched. A defect's structure is a minimum from a search about one site. It needn't be the lowest there, nor its charge the stable one. The cell has one defect for about 100 O, and a uniform background cancels any charge. Its O are matched to the perfect film's by the least movement, which also names any vacant site, and a distance from the defect is from the nearest of that site and its H. The O K edge is the absorption of X-rays by one O's 1s electron, in the dipole approximation, as the mean of three polarisations. The cell is made self-consistent, without spin, with a whole 1s electron or half of one taken from that O and from the cell, in the meta-GGA r²SCAN or LAK. With that density held, the empty levels are found at four special k-points. A line's energy is its level, plus the cost in total energy of the whole hole in the same functional, plus one constant for each method, which puts crystalline ZnO's highest peak at 537.6 eV, the median of seven published spectra, which span 1.1 eV. Lines are Gaussians, 1 eV wide at half height, and there are no vibrations or excitations of a second electron. Everything is for 528 to 548 eV. The edge is where the cross-section first reaches 0.25 Mb, the mean energy is weighted by it, and a peak is a maximum that stands out by 3% of the highest. An initial-state shift is the depth of r²SCAN's 1s level with no hole, less the mean in the perfect cell. For that, the levels of the half of the atoms that lie furthest from the defect are aligned with the perfect cell's. The O is the hydroxyl's, or at a vacancy the one within 4 Å whose level the vacancy changes most, up or down. It's compared with the O at the same site of the perfect film. A film's spectrum would be the mean over all its O. The initial-state shifts aren't corrected for the charged defect's periodic images or background. In, Ga and Zn count as bonded to O within 2.65, 2.35 and 2.5 Å, and to H within 2.45, 2.2 and 2.25, and H to O within 1.3.", "film's_making": "The film is modelled by 7 cubic, periodic and stoichiometric cells of 153 atoms, with no surface and no hydrogen of their own. A learned potential cooled each from a melt, at 30 K/ps from 1,900 to 700 K, at no pressure. Most compositions were cooled more slowly, but those like this one then tend to crystallise. 3 more of this film's cells were dropped for beginning to crystallise. r²SCAN relaxed the cells to zero pressure, though a cube keeps a shear stress of about 1 GPa, and aged them: it put a vacancy (neutral, and +2) or a proton at each O, or a hydride beside each metal atom, relaxed, undid that and relaxed again, and kept any form that was over 0.04 eV lower with no O–O or metal–metal bond. A wider search can still find lower ones. A sputtered or ALD film isn't made so, and its structure may differ.", "known_errors": "At three sites in r²SCAN with a whole hole, a 3×3×3 mesh in place of the four k-points changed the cross-section by 1% on average, and moved the edge and peaks by at most 0.1 eV, though a faint peak can come or go. No larger cell was tried, and no second code has repeated a spectrum.", "lab_check": "Six measured peaks of crystalline β-Ga₂O₃, In₂O₃ and Mg(OH)₂ were compared with our nearest ones. On the scale that we had fixed beforehand, from the highest peaks of ZnO and MgO, r²SCAN's with a whole hole were 1.0 eV off on average, or 30% of the peaks' spacing, which misses our bar of 15%. That matched different peaks of MgO, so after seeing the spectra we set the scale here on ZnO alone. On it the miss is 0.5 eV (15%) with a whole hole in either functional, which is no fresh test. Half a hole does as well on the oxides, but gives no separate first peak in the hydroxide. The heights weren't checked, and we found no measured spectrum of a film like these or of a defect.", "series": "O K edges: oxygen vacancies in amorphous In–Zn oxide (In:Zn = 1:3)", "cell": {"name": "cell 2, site 113", "atoms_with_no_defect": "In18 Zn54 O81", "side_Å": 12.27, "film's_density_g/cm³": 6.03}, "charge": "+2", "metals_about_the_vacant_site_in_the_perfect_film": "InZn4", "atoms_within_4_Å_of_the_defect_or_described_below,_by_their_numbers_in_this_cell,_xyz_in_Å": "the vacant site: 0.00 0.00 0.00; Zn 63: -0.37 -1.52 -1.23; Zn 29: -1.65 0.58 1.05; O 96: -1.84 -1.19 0.26; O 108: 1.60 -1.00 -1.20; In 2: 2.02 1.04 -0.37; O 118: 2.22 -0.30 1.33; O 112: -0.25 0.69 2.51; O 131: 0.56 2.20 -1.35; O 79: -2.14 1.68 -0.69; Zn 47: 0.83 -0.91 2.56; Zn 69: -1.07 1.39 -2.33; O 87: -0.79 -0.45 -2.84; Zn 55: 2.78 -1.81 0.24; O 123: -0.18 -2.60 2.44; O 83: -0.77 -3.40 -1.00; O 122: 2.39 2.47 1.19; In 9: -1.16 3.55 -0.35; In 0: -1.54 -3.36 0.98; In 12: 0.97 2.53 2.82; O 104: -2.87 1.59 2.25", "about_this_form": ["A wider search in r²SCAN has since found a lower form at this site and charge."], "O": "atom 96", "is": "the most changed O within 4 Å", "neighbours_(and_how_many_O_each_metal_has)": "Zn at 1.95 Å (4 O), Zn at 2.13 Å (4 O), In at 2.18 Å (5 O), In at 2.30 Å (6 O)", "from_the_defect_Å": 2.21, "in_the_perfect_film": "Zn at 1.94 Å (5 O), In at 2.08 Å (5 O), In at 2.16 Å (6 O)", "moved_from_there_Å": 0.79, "initial-state_shift_in_r²SCAN_eV": 0.35, "of_which_the_change_from_the_perfect_film_eV": 1.09, "absorption_in_the_perfect_film": {"cross-section_in_Mb_at_every_0.5_eV_from_528_eV": {"r²SCAN, whole hole": "0.00 0.00 0.00 0.00 0.02 0.06 0.14 0.26 0.40 0.60 0.78 0.76 0.68 0.76 0.92 0.95 0.89 0.83 0.79 0.77 0.77 0.73 0.62 0.52 0.44 0.38 0.35 0.33 0.30 0.30 0.30 0.28 0.27 0.28 0.31 0.35 0.36 0.32 0.30 0.34 0.37", "r²SCAN, half a hole": "0.00 0.00 0.01 0.02 0.06 0.12 0.20 0.28 0.41 0.61 0.73 0.70 0.71 0.82 0.90 0.97 1.03 1.07 1.05 1.04 1.02 0.91 0.78 0.67 0.58 0.52 0.46 0.41 0.39 0.38 0.35 0.33 0.33 0.35 0.39 0.40 0.36 0.33 0.35 0.38 0.41", "LAK, whole hole": "0.00 0.00 0.00 0.00 0.02 0.06 0.15 0.26 0.39 0.59 0.76 0.75 0.69 0.76 0.92 0.94 0.85 0.79 0.76 0.74 0.74 0.70 0.60 0.51 0.44 0.36 0.33 0.31 0.30 0.29 0.29 0.28 0.26 0.28 0.31 0.35 0.35 0.32 0.30 0.33 0.37"}, "peaks_in_eV_(and_Mb)": {"r²SCAN, whole hole": "533.2 (0.79), 535.3 (0.96), 545.8 (0.36)", "r²SCAN, half a hole": "533.1 (0.73), 536.6 (1.07), 545.3 (0.40)", "LAK, whole hole": "533.2 (0.77), 535.3 (0.95), 545.8 (0.36)"}, "edge_eV": {"r²SCAN, whole hole": 531.46, "r²SCAN, half a hole": 531.32, "LAK, whole hole": 531.44}, "mean_energy_eV": {"r²SCAN, whole hole": 538.12, "r²SCAN, half a hole": 538.26, "LAK, whole hole": 538.11}}, "absorption_with_the_defect": {"cross-section_in_Mb_at_every_0.5_eV_from_528_eV": {"r²SCAN, whole hole": "0.00 0.00 0.00 0.00 0.00 0.01 0.06 0.19 0.43 0.72 1.02 1.21 1.19 0.91 0.71 0.78 0.82 0.68 0.60 0.56 0.53 0.52 0.49 0.47 0.49 0.49 0.45 0.42 0.43 0.42 0.37 0.33 0.32 0.33 0.34 0.35 0.38 0.41 0.38 0.35 0.38", "r²SCAN, half a hole": "0.00 0.00 0.00 0.00 0.02 0.06 0.14 0.27 0.44 0.66 0.98 1.28 1.24 0.97 0.93 1.05 0.99 0.87 0.78 0.71 0.68 0.65 0.60 0.61 0.63 0.59 0.53 0.55 0.54 0.50 0.43 0.40 0.39 0.38 0.38 0.42 0.45 0.42 0.39 0.42 0.44", "LAK, whole hole": "0.00 0.00 0.00 0.00 0.00 0.02 0.07 0.21 0.46 0.76 1.01 1.17 1.16 0.91 0.71 0.76 0.78 0.62 0.55 0.54 0.51 0.49 0.48 0.46 0.46 0.48 0.45 0.41 0.41 0.40 0.36 0.32 0.31 0.33 0.33 0.35 0.38 0.40 0.38 0.35 0.37"}, "peaks_in_eV_(and_Mb)": {"r²SCAN, whole hole": "533.7 (1.23), 535.8 (0.83), 546.5 (0.41)", "r²SCAN, half a hole": "533.7 (1.32), 535.6 (1.05), 540.0 (0.63), 546.0 (0.45)", "LAK, whole hole": "533.7 (1.20), 535.8 (0.80), 546.5 (0.40)"}, "edge_eV": {"r²SCAN, whole hole": 531.65, "r²SCAN, half a hole": 531.44, "LAK, whole hole": 531.59}, "mean_energy_eV": {"r²SCAN, whole hole": 538.21, "r²SCAN, half a hole": 538.29, "LAK, whole hole": 538.16}}, "change_from_the_perfect_film_eV": {"edge": {"r²SCAN, whole hole": 0.19, "r²SCAN, half a hole": 0.12, "LAK, whole hole": 0.15}, "mean energy": {"r²SCAN, whole hole": 0.08, "r²SCAN, half a hole": 0.02, "LAK, whole hole": 0.05}}, "run_times": ["r²SCAN ground state, with core levels and field gradients, in VASP, 2 runs (152 to 153 atoms): 330 to 456 s each on 16 vCPUs (Intel Xeon).", "r²SCAN single point with a core hole, and its absorption at that density, in VASP, 2 runs (152 to 153 atoms): 1,314 to 1,555 s each on 16 vCPUs (AMD EPYC).", "r²SCAN single point with half a core hole, and its absorption at that density, in VASP, 2 runs (152 to 153 atoms): 1,490 to 1,892 s each on 16 vCPUs (AMD EPYC, Intel Xeon).", "LAK single point with a core hole, and its absorption at that density, in VASP, 2 runs (152 to 153 atoms): 1,577 to 1,585 s each on 16 vCPUs (AMD EPYC, Intel Xeon).", "LAK ground state, with core levels and field gradients, in VASP, 2 runs (152 to 153 atoms): 454 to 891 s each on 16 vCPUs (AMD EPYC, Intel Xeon)."]}